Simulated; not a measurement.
{"formula": "Ca2AsH", "space_group": "P4/nmm", "property": "electric field gradients and quadrupole couplings", "method": {"name": "r²SCAN", "program": "dft", "known_error": "In our tests on 74 crystals, 83 quadrupole couplings of various elements lay typically 10% from the measured ones, and within 25% four times in five, though small ones can be far off."}, "notes": ["The gradients are for atoms at rest. Vzz is the tensor's principal value of largest size. A coupling is the size of eQVzz/h, for the isotope's tabulated quadrupole moment Q (Stone, IAEA, INDC(NDS)-0833, 2021). A site's number counts its element's sites in the structure's order.", "Our tests had no ²H.", "The remaining notes are on the crystal's structure and ground state.", "The gap in r²SCAN is typically 20 to 30% too narrow, by our tests."], "structure": {"origin_choice": 2, "cell": {"a": 4.401, "c": 8.214}, "sites": [["Ca", "2a", 0.75, 0.25, 0], ["Ca", "2c", 0.25, 0.25, 0.359], ["As", "2c", 0.25, 0.25, 0.7239], ["H", "2c", 0.25, 0.25, 0.0885]], "relaxed_in": "r²SCAN", "starting_structure": "a calculated one from the Alexandria database"}, "values": {"sites": {"Ca1": {"Vzz_1e21_V_per_m2": -2.0, "asymmetry": 0.0, "isotope": "43Ca", "quadrupole_coupling_size_MHz": 1.97, "highest_NQR_line_MHz": 0.422}, "Ca2": {"Vzz_1e21_V_per_m2": -2.15, "asymmetry": 0.0, "isotope": "43Ca", "quadrupole_coupling_size_MHz": 2.12, "highest_NQR_line_MHz": 0.455}, "As": {"Vzz_1e21_V_per_m2": -0.83, "asymmetry": 0.0, "Vzz_axis": "along c (along its bonds to Ca and H)", "isotope": "75As", "quadrupole_coupling_size_MHz": 6.26, "highest_NQR_line_MHz": 3.13}, "H": {"Vzz_1e21_V_per_m2": -0.045, "asymmetry": 0.0, "isotope": "2H", "quadrupole_coupling_size_MHz": 0.0031, "highest_NQR_line_MHz": 0.0023}}}, "ground_state": {"method": "r²SCAN", "program": "dft", "energy_above_hull_meV_per_atom": 21, "magnetic_order": "none"}, "notes_on_the_results": {"notes": ["By Löwdin's projections, As's p orbital along the axis of Vzz holds 1.42 electrons, and the two across it 1.43 each on average. These counts move charge from anions to cations, so they compare only between sites with like neighbours, and to about 0.03 electron. In our tests an imbalance of under 0.2 electron followed the gradient poorly.", "The remaining notes are on the crystal's structure and ground state.", "The crystal lies 21 meV per atom above another structure of this formula, one built by analogy with a form of Ti₂AsH, in space group Cmcm."]}, "run_times": {"this_property": ["r²SCAN single point with electric field gradients (8 atoms, 216 k-points): 8 s on 4 vCPUs (Intel Xeon).", "r²SCAN single point (8 atoms, 216 k-points): 10 s on 4 vCPUs (Intel Xeon).", "Together these used 72 vCPU-seconds."]}}